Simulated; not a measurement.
{"formula": "La3Au3Zn8", "space_group": "Immm", "property": "plasma frequency and Fermi velocity", "method": {"name": "r²SCAN", "program": "The DFT code and BoltzTraP2 26.3.1", "known_error": "In our tests on 28 metals, its plasma frequencies missed the measured ones by 13% in the median and were mostly too high, most of all in the magnets Fe and FeSn, at 1.7 and 2.6 times the measured."}, "notes": ["BoltzTraP2 interpolated the bands from 901 irreducible k-points. The sums over the Fermi surface are at 300 K, without spin–orbit coupling. The plasma frequency is Drude's, unscreened. All electrons are taken to have one mean free path λ, which isn't calculated. Correlations that make electrons heavier are left out."], "values": {"plasma_frequency_eV": 3.69, "rms_fermi_velocity_1e5_m_per_s": 4.47, "resistivity_times_mean_free_path_1e-16_ohm_m2": 17.6, "lowest_plasma_frequency_eV": 2.85, "highest_plasma_frequency_eV": 4.54, "resistivity_times_mean_free_path_along_best_axis_1e-16_ohm_m2": 11.8, "resistivity_times_mean_free_path_along_worst_axis_1e-16_ohm_m2": 31.3}, "structure": {"cell": {"a": 4.471, "b": 9.252, "c": 13.331}, "sites": [["La", "2a", 0, 0, 0], ["La", "4i", 0, 0, 0.3116], ["Au", "2d", 0.5, 0, 0.5], ["Au", "4h", 0, 0.2334, 0.5], ["Zn", "8l", 0, 0.2791, 0.1316], ["Zn", "8l", 0, 0.3606, 0.3243]], "relaxed_in": "r²SCAN", "starting_structure": "a calculated one from the Alexandria database"}, "ground_state": {"method": "r²SCAN", "program": "dft", "energy_above_hull_meV_per_atom": 50, "magnetic_order": "none"}, "notes_on_the_results": {"notes": ["The plasma frequency is 4.54 eV along a, 3.48 along c and 2.85 along b, with a root mean square of 3.69. On their own k-mesh, these sums have 0.51 states per eV and atom at the Fermi level.", "The resistivity times λ is 11.8 × 10⁻¹⁶ Ω m² along a, 18.6 along c and 31.3 along b, with a harmonic mean of 17.6.", "The remaining notes are on the crystal's structure and ground state.", "Another structure of this formula, one from Alexandria in space group C2/m, lies 36 meV per atom below the crystal."]}, "run_times": {"this_property": ["r²SCAN single point with band energies, 7 runs (14 atoms, 189 k-points): from 18 s (bands at 54 k-points) to 61 s (bands at 901 k-points) on 16 vCPUs (Intel Xeon), summing to 5.2 min.", "BoltzTraP2, band interpolation and Boltzmann transport, 4 runs (14 atoms, 8 bands): from 4 s (54 irreducible k-points) to 10 s (901 irreducible k-points) on 4 vCPUs (AMD EPYC), summing to 24 s.", "Together these used 86 vCPU-minutes."]}}